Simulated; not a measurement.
{"formula": "Li2PmTbTe4", "space_group": "P2/m", "property": "orbital make-up of the electronic states", "method": {"name": "r²SCAN+rVV10, with Löwdin's projections of the states", "program": "our DFT code", "known_error": "In our tests on 61 crystals, our DFT code and VASP agreed within 0.05 eV on a centre and 1 point on a share nine times in ten, but another choice of orbitals often changes a share by 10 to 60% of itself, and typically moves a centre by 0.1 eV, or by 0.3 for an early metal's d and 0.7 for a metal's p."}, "notes": ["Our DFT code projects the states on free atoms' orbitals, made orthogonal by Löwdin's method, and our own script averages over energy, so counts and shares are approximate.", "A shell's centre is the mean energy of the middle 80% of its filled states, over all its element's atoms, and its marks are the means around their 10% and 90% points. Its count includes its share of the bonds, so a formally empty shell has one too.", "Energies are from the valence-band top, and states are counted down to −17 eV. A shell may have gaps between its marks, so its centre is a mean and needn't be a level. Weight in a distant band can pull a mark far out, and the centre too.", "The shares of the highest filled and the lowest empty state are means over any states that are degenerate with them. Those within 0.3 eV can differ, since a flatter band nearby can outweigh that state.", "The rest of the states lies in shells that aren't named, such as most elements' outer s, or in no orbital, as between the atoms. Most metals' empty p shells aren't projected on, so their neighbours' counts and shares take in part of that weight.", "The d shells of Pm and Tb are wide enough to take in part of the neighbours' states, so their weight in the filled states can be too high.", "These states are calculated without spin–orbit coupling, which would split Te 5p.", "The remaining notes are on the crystal's structure and ground state.", "Pm and Tb are calculated as trivalent, with their 4f electrons held in the core, so those moments and levels are left out. Their PAW files are pslibrary's, regenerated with an added f projector that was set by agreement with VASP.", "Without spin–orbit coupling, a narrow gap in r²SCAN+rVV10 of a compound of Sb, Te, Hg or Tl can be too wide as well as too narrow.", "With spin–orbit coupling a gap in r²SCAN+rVV10 is usually too narrow, so it needn't be nearer the real one than the gap without.", "The ground state's values with spin–orbit coupling are our DFT code's without it, plus the changes that VASP finds in r²SCAN, since our DFT code can't add it with our PAW files that hold 4f electrons in the core."], "caution": "The crystal's structure or ground state is in some doubt; see the notes after the results.", "values": {"filled_shells": {"Pm 5d": {"electrons_per_atom": 1.9, "centre_eV": null, "lower_mark_eV": null, "upper_mark_eV": -1.2}, "Tb 5d": {"electrons_per_atom": 1.9, "centre_eV": null, "lower_mark_eV": null, "upper_mark_eV": -1.2}, "Te 5s": {"electrons_per_atom": 1.7, "centre_eV": -10.41, "lower_mark_eV": -10.8, "upper_mark_eV": -9.5}, "Te 5p": {"electrons_per_atom": 4.8, "centre_eV": -2.0, "lower_mark_eV": -3.3, "upper_mark_eV": -0.8}}, "shares_within_0.3_eV_of_the_valence_band_top_percent": {"Te 5p": 95, "Pm 5d": 1, "Tb 5d": 1, "the rest": 2}, "shares_within_0.3_eV_of_the_conduction_band_bottom_percent": {"Pm 5d": 45, "Tb 5d": 37, "Te 5p": 9, "the rest": 8}, "shares_of_the_highest_filled_state_percent": {"Te 5p": 97, "the rest": 3}, "shares_of_the_lowest_empty_state_percent": {"Pm 5d": 43, "Tb 5d": 42, "Te 5p": 7, "the rest": 7}}, "structure": {"cell": {"a": 7.471, "b": 4.371, "c": 7.574, "beta": 109.73}, "sites": [["Li", "1a", 0, 0, 0], ["Li", "1f", 0, 0.5, 0.5], ["Pm", "1e", 0.5, 0.5, 0], ["Tb", "1g", 0.5, 0, 0.5], ["Te", "2m", 0.2404, 0, 0.7421], ["Te", "2n", 0.2431, 0.5, 0.2523]], "relaxed_in": "r²SCAN+rVV10", "starting_structure": "a calculated one from the Alexandria database"}, "ground_state": {"method": "r²SCAN+rVV10", "program": "our DFT code", "energy_above_hull_meV_per_atom": 0, "magnetic_order_without_4f_moments": "none"}, "notes_on_the_results": {"notes": ["Part of Pm 5d lies far down, among the s bands, which pull its lower mark down to −8.5 eV, and can pull its centre too, which comes out at −2.62 eV, so neither is given as a value.", "Part of Tb 5d lies far down, among the s bands, which pull its lower mark down to −8.8 eV, and can pull its centre too, which comes out at −2.68 eV, so neither is given as a value.", "The remaining notes are on the crystal's structure and ground state.", "The ground state's band edges weren't searched for again with spin–orbit coupling, so its gap with that may be too wide."]}, "run_times": {"this_property": ["Our DFT code, r²SCAN+rVV10 single point with density of states (8 atoms, 96 k-points, 832-point k-mesh for the density of states): 23 s on 16 vCPUs (Intel Xeon)."]}}